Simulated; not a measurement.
{"formula": "La4Ir2Pd", "space_group": "C2/m", "property": "plasma frequency and Fermi velocity", "method": {"name": "r²SCAN", "program": "The DFT code and BoltzTraP2 26.3.1", "known_error": "In our tests on 28 metals, its plasma frequencies missed the measured ones by 13% in the median and were mostly too high, most of all in the magnets Fe and FeSn, at 1.7 and 2.6 times the measured."}, "notes": ["BoltzTraP2 interpolated the bands from 299 irreducible k-points. The sums over the Fermi surface are at 300 K, without spin–orbit coupling. The plasma frequency is Drude's, unscreened. All electrons are taken to have one mean free path λ, which isn't calculated. Correlations that make electrons heavier are left out."], "structure": {"cell": {"a": 14.674, "b": 4.378, "c": 7.429, "beta": 120.14}, "sites": [["La", "4i", 0.1431, 0, 0.7962], ["La", "4i", 0.3727, 0, 0.6886], ["Ir", "4i", 0.2331, 0, 0.2344], ["Pd", "2a", 0, 0, 0]], "relaxed_in": "r²SCAN", "starting_structure": "a calculated one from the Alexandria database"}, "values": {"plasma_frequency_eV": 3.4, "rms_fermi_velocity_1e5_m_per_s": 4.02, "resistivity_times_mean_free_path_1e-16_ohm_m2": 17.8, "lowest_plasma_frequency_eV": 3.1, "highest_plasma_frequency_eV": 3.78, "resistivity_times_mean_free_path_along_best_axis_1e-16_ohm_m2": 14.3, "resistivity_times_mean_free_path_along_worst_axis_1e-16_ohm_m2": 21.8}, "ground_state": {"method": "r²SCAN", "program": "dft", "energy_above_hull_meV_per_atom": 20, "magnetic_order": "none"}, "notes_on_the_results": {"notes": ["The plasma frequency is 3.78 eV at 22° from the normal to the ab plane, 3.29 along b and 3.10 at 2° from [10−1], with a root mean square of 3.40. On their own k-mesh, these sums have 0.81 states per eV and atom at the Fermi level.", "The resistivity times λ is 14.3 × 10⁻¹⁶ Ω m² at 21° from the normal to the ab plane, 19.1 along b and 21.8 at 2° from [10−1], with a harmonic mean of 17.8."]}, "run_times": {"this_property": ["r²SCAN single point with band energies, 3 runs (7 atoms, 225 k-points): from 12 s (bands at 112 k-points) to 20 s (bands at 299 k-points) on 16 vCPUs (AMD EPYC), summing to 50 s.", "BoltzTraP2, band interpolation and Boltzmann transport, 2 runs (7 atoms): 3 s (5 bands, 112 irreducible k-points) and 3 s (4 bands, 299 irreducible k-points) on 4 vCPUs (AMD EPYC).", "Together these used 14 vCPU-minutes."]}}